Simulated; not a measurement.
{"formula": "CaRhIrAs2", "space_group": "I-4m2", "property": "relaxed structure and formation energy", "method": {"name": "r²SCAN", "program": "dft", "known_error": "On compounds other than oxides and halides in our tests, it missed measured formation enthalpies by 0.06 eV per atom and volumes by 1.6% on average. Its competing phases and elements may have used any of our builds. Put on one zero, their energies agreed within 0.13 meV per atom in nine of ten, but about one magnetic run in fifty ended in another state."}, "notes": ["A learned potential took the relaxation's first steps, and DFT finished it. No distortion of lower symmetry was looked for, except any that an order of spins or orbitals brings, so the crystal may be unstable against one.", "The values with spin–orbit coupling rest on a further run, with no atom moved. All the others leave it out.", "The hull is built from a list of measured and predicted phases of these elements, in the same method. Most of those were relaxed by a learned potential and then loosely by DFT, which in a few left the potential's cell as it was.", "In our tests the cohesive energies of 22 transition metals missed by 0.4 eV per atom on average, and a compound carries its elements' errors in proportion.", "The states at the Fermi level are averaged over about 0.1 eV.", "Our list of phases has no other structure of this formula, so none was compared."], "caution": "Some of these results are doubtful; see the notes after them.", "values": {"formation_energy_eV_per_atom": -0.739, "energy_above_hull_meV_per_atom": 73, "cohesive_energy_eV_per_atom": 4.82, "band_gap_eV": 0.0, "states_at_fermi_level_per_eV_per_atom": 0.38, "unenhanced_sommerfeld_coefficient_mJ_per_K2_per_mol_of_atoms": 0.89, "density_g_per_cm3": 8.57, "volume_Å3_per_atom": 18.79, "magnetic_order": "none", "formation_energy_with_spin_orbit_eV_per_atom": -0.731, "band_gap_with_spin_orbit_eV": 0.0, "states_at_fermi_level_with_spin_orbit_per_eV_per_atom": 0.4, "dimensions_of_bonding": 3, "is_polar": false, "nearest_neighbours_Å": {"Ir–As": 2.45, "Rh–As": 2.45, "Ca–As": 3.22}, "neighbours": {"Ca": "8 As at 3.22 Å [distorted CaAs₈ cube]", "Rh": "4 As at 2.45 Å and 4 Ir at 2.84 Å [RhAs₄ tetrahedron]", "Ir": "4 As at 2.45 Å and 4 Rh at 2.84 Å [IrAs₄ tetrahedron]", "As": "2 Rh at 2.45 Å, 2 Ir at 2.45 Å and 4 Ca at 3.22 Å"}, "shortest_distances_of_other_pairs_Å": {"Ca–Rh": 3.53, "Ca–Ir": 3.53}, "lowest_mixture_of_other_formulas": [{"formula": "Ca5Rh19As12", "space_group": "P-62m", "share_of_atoms": 0.379, "formation_energy_eV_per_atom": -0.804, "structure_is_by_analogy": true}, {"formula": "Ca4Ir8As7", "space_group": "P2_1/m", "share_of_atoms": 0.375, "formation_energy_eV_per_atom": -0.728, "structure_is_from": "the Materials Project"}, {"formula": "IrAs2", "space_group": "P2_1/c", "share_of_atoms": 0.126, "formation_energy_eV_per_atom": -0.555, "structure_is_from": "the Materials Project"}, {"formula": "Ca4As3", "space_group": "Pbam", "share_of_atoms": 0.12, "formation_energy_eV_per_atom": -1.372, "structure_is_from": "the Materials Project"}], "energy_above_that_mixture_meV_per_atom": 73}, "structure": {"cell": {"a": 4.021, "c": 11.62}, "sites": [["Ca", "2a", 0, 0, 0], ["Rh", "2c", 0, 0.5, 0.25], ["Ir", "2d", 0, 0.5, 0.75], ["As", "4e", 0, 0, 0.3707]], "relaxed_in": "r²SCAN", "before_relaxation": {"source": "a calculated one from the Alexandria database", "space_group": "I-4m2", "cell": {"a": 4.063, "c": 11.65}, "sites": [["Ca", "2a", 0, 0, 0], ["Rh", "2c", 0, 0.5, 0.25], ["Ir", "2d", 0, 0.5, 0.75], ["As", "4e", 0, 0, 0.3715]]}}, "notes_on_the_results": {"notes": ["In a separate calculation of its elastic constants at 0 K, a strain lowered the structure's energy, so it came out mechanically unstable. These values are for it undistorted.", "Through its 8 As, Ca shares faces with 4 Ca, edges with 4 Ca, 4 Rh and 4 Ir, and corners with 8 Rh and 8 Ir. Through its 4 As, Rh shares edges with 4 Ca and 4 Ir, and corners with 8 Ca and 4 Rh (Rh–As–Rh 110°). Through its 4 As, Ir shares edges with 4 Ca and 4 Rh, and corners with 8 Ca and 4 Ir (Ir–As–Ir 110°).", "The formation energy is relative to fcc Ca, fcc Rh, fcc Ir and black As (not its usual form).", "No lower state came from starting with parallel or opposed spins."]}, "run_times": {"relaxation_and_ground_state": ["The learned potential PET-MAD, first guess at the structure, which DFT may not use (5 atoms): 15 s on 4 vCPUs (AMD EPYC).", "r²SCAN single point, 10 runs: from 8 s (5 atoms, 100 k-points, spin-polarised) to 38 s (10 atoms, 200 k-points, spin-polarised, light settings) on 4 vCPUs (AMD EPYC), summing to 2.6 min.", "r²SCAN single point (10 atoms, 288 k-points, spin-polarised, light settings): 16 s on 16 vCPUs (AMD EPYC).", "r²SCAN relaxation (5 atoms, 400 k-points, 6 steps): 17 s on 4 vCPUs (AMD EPYC).", "r²SCAN single point with band energies (5 atoms, 512 k-points, bands at 187 k-points): 23 s on 4 vCPUs (AMD EPYC).", "r²SCAN single point with density of states (5 atoms, 243 k-points, 1,944-point k-mesh for the density of states): 17 s on 4 vCPUs (AMD EPYC).", "r²SCAN+SOC single point with density of states (5 atoms, 243 k-points, 1,944-point k-mesh for the density of states): 19 s on 16 vCPUs (AMD EPYC).", "Together these used 25 vCPU-minutes."]}}